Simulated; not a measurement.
{"formula": "Li4RaN2", "space_group": "I4_1/amd", "property": "spin–orbit splittings at the band edges", "method": {"name": "r²SCAN with spin–orbit coupling", "program": "dft", "known_error": "In our tests on 11 semiconductors with no atom heavier than tellurium, r²SCAN's split-off energies were typically 5% under the measured ones (in Carrier and Wei, arXiv:cond-mat/0403409), while its gaps are usually too narrow, and its spin splittings have had only one test against measurement (Sakano et al., arXiv:1205.3005)."}, "notes": ["The bands, and so the gap, were made self-consistent with spin–orbit coupling, with no atom moved.", "The crystal has an inversion, which with time reversal keeps every level twofold, so no band's spins are split.", "Coordinates of k are in the reciprocal axes of the conventional cell.", "The remaining notes are on the crystal's structure and ground state.", "Nearly all the compounds of Ra from which the hull is built are copies of like elements' compounds, so a missing competing phase is likelier than usual."], "structure": {"origin_choice": 2, "cell": {"a": 3.871, "c": 28.866}, "sites": [["Li", "8e", 0, 0.25, 0.2971], ["Li", "8e", 0, 0.25, 0.7705], ["Ra", "4a", 0, 0.75, 0.125], ["N", "8e", 0, 0.25, 0.052]], "relaxed_in": "r²SCAN", "starting_structure": "a guess, made by putting other elements into another crystal's structure, with its cell estimated from like compounds, by learned potentials and a fit to DFT's volumes"}, "values": {"r²SCAN_gap_without_the_coupling_eV": 0.55, "r²SCAN_gap_with_the_coupling_eV": 0.55, "valence_top_at": "near k = (0.35, 0.35, 0)", "conduction_bottom_at": "Γ", "valence_spin_splitting_meV": 0, "valence_spin_splitting_coefficient_α_eV_Å": 0, "conduction_spin_splitting_meV": 0, "conduction_spin_splitting_coefficient_α_eV_Å": 0}, "ground_state": {"method": "r²SCAN", "program": "dft", "energy_above_hull_meV_per_atom": 16, "magnetic_order": "none"}, "notes_on_the_results": {"notes": ["Without the coupling, neither edge is a threefold level that lies clear of the other bands, so no split-off energy is given.", "The remaining notes are on the crystal's structure and ground state.", "At its size, the gap in r²SCAN is typically 20 to 40% too narrow, by our tests, and can be under half the real one."]}, "run_times": {"this_property": ["r²SCAN+SOC single point with band energies (14 atoms, 81 k-points, with a search for the band edges over many further k-points): 94 s on 16 vCPUs (Intel Xeon)."]}}